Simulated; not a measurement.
{"material": "amorphous SiO₂/largely crystalline HfO₂ with an oxide layer of 75% Tb and 25% Ca", "family": "dipole layers between amorphous silica and largely crystalline hafnia", "design": {"dopant": "Tb", "codopant": "Ca", "share": 25}, "added_cations_1e14_per_cm2": {"Ca": 1.81, "Tb": 5.44}, "method": "Learned potentials made this structure. NEP89 quenched the two films, and PET-MAD relaxed them, and then, with every mass set to 25 u, melted the middle of the stack at 5000 K, held it at 3200 K for 4.5 ps, cooled it to 1400 K in 9 ps and then to 100 K, and relaxed it. r²SCAN in our DFT code at 500 eV (PAW, Γ point, dipole correction) then relaxed it for up to 12 steps, towards 0.12 eV/Å. Atoms tagged 0 stayed where the potentials put them, and those tagged 2 moved as one body. The undoped stacks' and crystalline oxides' values were calculated beforehand in our DFT code, with the same PAW files. A threshold shift is the vacuum step of a blank, which is the same stack with a layer of HfO₂, less this stack's. The learned potential is poor for open 4f shells, so it melted Y in place of Tb, and only the DFT relaxation tells the two apart. There Tb is trivalent, with its 4f electrons held in the core, so their levels are left out of the gap.", "check_against_measurements": "This method missed its check: for six elements, differences between mean shifts were 0.32 V off, where 0.25 was allowed and predicting no change gives 0.44. That supports a large change's direction, and not its size. The other quantities are unchecked. No measured shift was compared for Ca. No measured shift was compared for Tb.", "limits": "There is no silicon channel, gate metal or fixed charge, and the layer was put at the interface by hand. The potentials have no explicit long-range electrostatics. PET-MAD's energies favour large dipoles more than r²SCAN's do, so it probably exaggerates differences between layers. The slab's free faces can set its gap. The melt's height is fixed by an assumed volume for each oxide, which the added thickness mostly repeats.", "note": "This is one small glass. Its step scatters from glass to glass by 0.6 to 1.2 V, depending on the layer, so only the mean of many is a prediction. A state's shares are as our DFT code divides it among the atoms, and another division would give other shares.", "caution": "Some of these results are doubtful; see the notes after them.", "zero_of_the_shifts": "The blank only adds HfO₂ to HfO₂, which should shift nothing, yet its vacuum step lies 0.26 ± 0.05 V from that of the stack with no layer, for an unknown cause. So the zero of these shifts is unsure by about that much, and those from the blank were mostly more negative than the measured ones.", "threshold_shift_of_all_cells_V": {"mean": -0.544, "standard_error": 0.074, "cells": 127, "mean_from_the_stack_with_no_layer": -0.282}, "r2SCAN": {"vacuum_step_hafnia_less_silica_eV": -1.224, "slab_gap_eV": 3.784, "highest_filled_state_shares": {"O": 0.95, "Si": 0.04, "Hf": 0.0, "Tb": 0.01, "Ca": 0.0}, "lowest_empty_state_shares": {"O": 0.41, "Si": 0.0, "Hf": 0.59, "Tb": 0.0, "Ca": 0.0}, "threshold_shift_V": -0.052, "largest_force_left_eV_per_angstrom": 0.098, "dopants": {"Ca": {"effective_coordination_number": 5.17, "oxygen_bond_angstrom": 2.345, "share_of_its_oxygens_on_Si": 0.73, "share_of_its_oxygens_on_Hf": 0.27}, "Tb": {"effective_coordination_number": 5.56, "oxygen_bond_angstrom": 2.303, "share_of_its_oxygens_on_Si": 0.63, "share_of_its_oxygens_on_Hf": 0.48}}, "Si_O_Si_bridges": 38, "oxygens_on_one_Si": 20, "O_O_bonds": 0}, "structure_from_the_learned_potentials": {"cell_angstrom": [10.5, 10.5, 29.0], "elements": "O O O O O O Si O Si Si Si O O O O O Si Si Si O O O O O O Si Si Si O O O Si O O O O Si O O O O Si O O O O Si Si O O Si Si O O Si O O O O O Si Si Si Si O O O Si O O O Si O O Hf O O Hf Hf Hf O O O Hf O O O O Hf O O O Hf O O Hf O O O O Hf O Hf O O Hf O O O O O O Hf Hf Hf O Hf Hf O O O Hf Hf O Hf O O O Hf O Hf O O O O O O O O Hf Hf O O Hf Tb Tb O O O O Tb O Tb Ca O O O Tb O Ca O Tb O", "tags": "0100011001001011101011011001110111101000011011110111000011000001101010102222111211211221221221212221112212222111221111111222111212112121212222111111111111111111111", "positions_angstrom": [[2.609, 7.785, 8.202], [9.224, 6.152, 11.96], [5.663, 5.964, 8.419], [4.306, 8.141, 6.254], [8.296, 1.01, 6.09], [8.565, 8.84, 11.863], [8.011, 10.15, 11.167], [8.242, 5.737, 7.414], [5.286, 4.387, 8.353], [5.793, 2.885, 13.926], [10.488, 8.053, 6.368], [6.395, 3.799, 7.343], [2.654, 2.424, 11.766], [2.153, 3.563, 5.634], [5.217, 3.862, 9.879], [1.873, 9.182, 10.11], [2.26, 3.965, 11.798], [8.825, 5.439, 5.928], [1.241, 8.074, 9.177], [3.838, 4.085, 7.691], [4.546, 0.95, 10.05], [3.479, 5.907, 14.841], [0.274, 1.742, 5.924], [6.119, 5.601, 11.96], [6.634, 9.646, 14.395], [6.728, 1.001, 6.421], [0.624, 3.317, 6.168], [7.22, 8.321, 15.142], [7.935, 6.948, 9.637], [9.355, 0.425, 10.687], [6.477, 1.127, 8.049], [5.709, 0.23, 9.205], [1.625, 4.524, 13.19], [6.927, 9.973, 9.962], [5.279, 3.198, 12.42], [6.797, 8.0, 7.438], [0.146, 3.954, 9.305], [1.538, 8.068, 5.85], [9.853, 0.628, 8.118], [2.889, 5.972, 6.178], [6.051, 10.086, 5.997], [1.939, 5.771, 14.237], [1.333, 1.2, 9.766], [4.785, 4.361, 5.274], [7.937, 8.936, 16.514], [1.446, 4.141, 10.31], [1.522, 10.149, 14.626], [10.243, 1.177, 9.586], [9.567, 6.902, 5.63], [9.722, 2.716, 9.702], [5.946, 0.004, 13.21], [9.345, 6.486, 10.368], [9.976, 4.324, 5.598], [4.895, 9.647, 8.318], [7.15, 6.618, 8.231], [6.222, 2.207, 5.437], [0.385, 9.121, 15.295], [1.836, 7.161, 13.395], [7.487, 4.775, 5.165], [0.604, 3.731, 7.722], [3.409, 4.463, 6.157], [5.507, 8.925, 7.0], [6.265, 3.812, 5.723], [5.11, 4.478, 11.461], [5.562, 9.947, 17.935], [0.049, 7.833, 8.02], [7.103, 0.528, 12.225], [2.859, 7.511, 6.618], [9.74, 5.227, 9.446], [9.984, 9.557, 6.019], [4.654, 9.704, 12.606], [9.77, 0.587, 6.511], [8.825, 3.528, 21.821], [1.832, 8.779, 21.828], [7.076, 10.193, 22.307], [3.576, 1.133, 23.835], [9.909, 3.453, 16.105], [5.269, 8.996, 19.654], [2.165, 0.627, 19.116], [5.327, 2.28, 23.409], [9.616, 0.612, 17.164], [4.863, 6.774, 17.574], [3.581, 8.824, 23.786], [0.588, 1.96, 16.718], [7.111, 5.354, 15.663], [1.829, 6.058, 22.019], [7.078, 6.384, 23.831], [1.491, 3.694, 17.554], [7.077, 4.943, 22.305], [1.828, 3.53, 21.824], [8.98, 9.427, 18.956], [5.331, 3.526, 21.822], [3.577, 10.192, 22.31], [6.735, 7.376, 19.665], [8.827, 8.777, 21.825], [5.194, 5.51, 16.072], [0.079, 6.384, 23.833], [5.326, 0.806, 22.021], [7.078, 1.134, 23.831], [7.365, 3.295, 14.029], [9.979, 9.055, 17.118], [8.386, 7.522, 14.325], [8.827, 2.281, 23.406], [3.579, 3.575, 23.78], [0.062, 4.458, 20.223], [1.83, 7.528, 23.411], [1.828, 0.807, 22.02], [0.077, 1.135, 23.833], [3.58, 6.382, 23.831], [5.536, 4.31, 17.938], [1.135, 1.174, 14.983], [0.835, 5.79, 15.428], [0.078, 10.194, 22.309], [3.578, 4.943, 22.305], [8.822, 7.678, 19.751], [3.033, 9.692, 15.098], [1.912, 3.82, 19.54], [0.163, 5.234, 17.212], [7.015, 4.642, 20.197], [6.716, 1.489, 16.769], [5.047, 3.572, 15.191], [5.328, 7.53, 23.407], [1.828, 2.28, 23.409], [0.077, 8.825, 23.784], [5.267, 5.943, 19.272], [3.878, 7.418, 19.902], [1.64, 5.902, 18.645], [8.828, 0.804, 22.018], [1.823, 7.58, 19.704], [5.326, 8.778, 21.822], [7.462, 0.25, 18.126], [6.823, 10.196, 20.171], [5.328, 6.055, 22.016], [3.608, 10.096, 20.188], [7.075, 8.826, 23.781], [2.444, 0.994, 17.266], [7.078, 3.577, 23.783], [3.758, 4.732, 20.148], [0.075, 3.576, 23.78], [0.078, 4.944, 22.306], [8.828, 7.53, 23.41], [8.829, 6.056, 22.019], [1.287, 9.174, 18.581], [8.735, 3.616, 19.731], [3.86, 8.068, 13.961], [10.233, 8.109, 12.964], [0.06, 7.304, 20.533], [3.329, 2.257, 19.539], [7.611, 2.072, 19.181], [3.553, 4.95, 11.522], [7.699, 3.383, 16.371], [0.668, 1.939, 19.265], [5.402, 2.851, 19.664], [3.065, 2.508, 9.38], [0.255, 7.369, 10.38], [1.396, 9.86, 13.02], [9.77, 7.153, 17.884], [2.705, 0.18, 11.36], [8.86, 4.601, 18.055], [4.554, 0.722, 16.218], [5.381, 1.293, 14.058], [7.692, 5.537, 13.445], [5.788, 7.434, 15.071]]}, "structure_after_r2SCAN": {"cell_angstrom": [10.5, 10.5, 29.0], "elements": "O O O O O O Si O Si Si Si O O O O O Si Si Si O O O O O O Si Si Si O O O Si O O O O Si O O O O Si O O O O Si Si O O Si Si O O Si O O O O O Si Si Si Si O O O Si O O O Si O O Hf O O Hf Hf Hf O O O Hf O O O O Hf O O O Hf O O Hf O O O O Hf O Hf O O Hf O O O O O O Hf Hf Hf O Hf Hf O O O Hf Hf O Hf O O O Hf O Hf O O O O O O O O Hf Hf O O Hf Tb Tb O O O O Tb O Tb Ca O O O Tb O Ca O Tb O", "tags": "0100011001001011101011011001110111101000011011110111000011000001101010102222111211211221221221212221112212222111221111111222111212112121212222111111111111111111111", "positions_angstrom": [[2.609, 7.785, 8.202], [9.232, 5.985, 11.878], [5.663, 5.964, 8.419], [4.306, 8.141, 6.254], [8.296, 1.01, 6.09], [8.613, 8.685, 11.659], [8.035, 10.049, 11.113], [8.242, 5.737, 7.414], [5.286, 4.387, 8.353], [5.695, 2.655, 13.76], [10.488, 8.053, 6.368], [6.395, 3.799, 7.343], [2.693, 2.351, 11.683], [2.153, 3.563, 5.634], [5.182, 3.84, 9.854], [1.812, 9.22, 10.021], [2.233, 3.863, 11.74], [8.825, 5.439, 5.928], [1.231, 8.049, 9.159], [3.838, 4.085, 7.691], [4.557, 0.944, 10.034], [3.319, 5.688, 14.816], [0.274, 1.742, 5.924], [6.063, 5.5, 11.976], [6.405, 9.41, 14.358], [6.728, 1.001, 6.421], [0.624, 3.317, 6.168], [7.044, 8.034, 14.987], [7.929, 6.914, 9.634], [9.331, 0.424, 10.695], [6.477, 1.127, 8.049], [5.716, 0.225, 9.197], [1.532, 4.296, 13.128], [6.936, 9.954, 9.921], [5.275, 3.031, 12.255], [6.797, 8.0, 7.438], [0.138, 3.928, 9.288], [1.538, 8.068, 5.85], [9.853, 0.628, 8.118], [2.889, 5.972, 6.178], [6.051, 10.086, 5.997], [1.818, 5.552, 14.152], [1.312, 1.215, 9.753], [4.785, 4.361, 5.274], [7.759, 8.548, 16.373], [1.449, 4.097, 10.269], [1.457, 9.83, 14.416], [10.223, 1.17, 9.591], [9.567, 6.902, 5.63], [9.695, 2.712, 9.706], [5.866, -0.216, 13.101], [9.35, 6.443, 10.321], [9.976, 4.324, 5.598], [4.895, 9.647, 8.318], [7.15, 6.618, 8.231], [6.222, 2.207, 5.437], [0.326, 8.797, 15.083], [1.778, 6.898, 13.242], [7.487, 4.775, 5.165], [0.604, 3.731, 7.722], [3.409, 4.463, 6.157], [5.507, 8.925, 7.0], [6.265, 3.812, 5.723], [5.063, 4.388, 11.433], [5.388, 9.35, 17.523], [0.049, 7.833, 8.02], [7.133, 0.303, 12.266], [2.859, 7.511, 6.618], [9.759, 5.222, 9.364], [9.984, 9.557, 6.019], [4.641, 9.496, 12.381], [9.77, 0.587, 6.511], [8.677, 2.81, 21.445], [1.684, 8.061, 21.452], [6.927, 9.475, 21.931], [3.427, 0.415, 23.459], [9.68, 3.02, 15.908], [5.076, 8.28, 19.16], [1.999, 0.044, 18.811], [5.179, 1.562, 23.033], [9.369, 0.131, 16.86], [4.95, 6.529, 17.561], [3.433, 8.106, 23.41], [0.365, 1.491, 16.476], [7.029, 5.088, 15.534], [1.68, 5.339, 21.643], [6.93, 5.666, 23.455], [1.366, 3.187, 17.177], [6.929, 4.224, 21.929], [1.68, 2.811, 21.448], [8.887, 8.897, 18.73], [5.182, 2.808, 21.446], [3.428, 9.474, 21.934], [6.654, 6.748, 19.516], [8.679, 8.059, 21.449], [5.105, 5.305, 15.939], [-0.07, 5.665, 23.457], [5.178, 0.087, 21.645], [6.929, 0.416, 23.455], [7.282, 2.963, 13.924], [9.906, 8.604, 16.913], [8.215, 7.313, 14.128], [8.678, 1.562, 23.03], [3.43, 2.857, 23.404], [-0.027, 3.843, 19.866], [1.681, 6.81, 23.035], [1.68, 0.089, 21.644], [-0.072, 0.417, 23.457], [3.431, 5.664, 23.455], [5.384, 3.957, 17.624], [1.035, 0.856, 14.719], [0.608, 5.547, 15.23], [-0.071, 9.476, 21.933], [3.43, 4.224, 21.929], [8.679, 7.084, 19.405], [2.975, 9.341, 14.8], [1.808, 3.237, 19.143], [-0.017, 4.765, 16.952], [6.846, 3.957, 19.845], [6.202, 1.254, 16.991], [4.965, 3.414, 14.976], [5.18, 6.811, 23.031], [1.679, 1.562, 23.033], [-0.072, 8.107, 23.408], [5.178, 5.326, 19.156], [3.693, 6.725, 19.704], [1.51, 5.34, 18.334], [8.679, 0.086, 21.642], [1.686, 7.004, 19.428], [5.178, 8.059, 21.446], [7.282, -0.328, 17.876], [6.606, 9.541, 19.749], [5.18, 5.336, 21.64], [3.433, 9.392, 19.788], [6.927, 8.108, 23.405], [2.158, 0.335, 16.945], [6.929, 2.859, 23.407], [3.623, 4.06, 19.797], [-0.074, 2.858, 23.404], [-0.071, 4.226, 21.93], [8.68, 6.811, 23.034], [8.68, 5.338, 21.643], [1.108, 8.601, 18.292], [8.664, 3.018, 19.408], [3.822, 7.743, 13.622], [10.19, 7.894, 12.877], [-0.092, 6.641, 20.175], [3.22, 1.635, 19.061], [7.667, 1.423, 18.964], [3.519, 4.892, 11.558], [7.432, 3.036, 16.214], [0.508, 1.398, 18.859], [5.353, 2.199, 19.105], [3.062, 2.452, 9.312], [0.281, 7.305, 10.364], [1.321, 9.586, 12.811], [9.608, 6.676, 17.522], [2.696, 0.121, 11.324], [8.67, 4.199, 17.846], [4.34, 0.267, 16.039], [5.238, 1.077, 13.906], [7.714, 5.238, 13.356], [5.642, 7.132, 14.895]]}, "notes_on_the_results": {"known_limit": "Where our DFT code holds a lanthanide's 4f shell in the core, it uses pslibrary's PAW files with an added f projector. That projector was set by agreement with VASP, so a repeat in VASP isn't wholly independent. "}, "run_times": ["melt and quench of 2 cells with the learned potential PET-MAD, 64 runs (163 atoms): 2,043 to 5,479 s each on 4 vCPUs (AMD EPYC, Intel Xeon).", "r²SCAN relaxation in our DFT code, 127 runs (163 atoms): 131 to 1,026 s each on 16 vCPUs (AMD EPYC, Intel Xeon).", "HSE06 single point in our DFT code, 4 runs (163 atoms): 568 to 912 s each on 16 vCPUs (AMD EPYC, Intel Xeon)."]}